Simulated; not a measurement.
{"formula": "CaCu3Ga2Nb2O12", "space_group": "Pn-3", "property": "orbital make-up of the electronic states", "method": {"name": "r²SCAN+U (U = 3 eV on Cu), with Löwdin's projections of the states", "program": "our DFT code", "known_error": "In our tests on eleven compounds of Cr to Ni, VASP's U, which acts on other orbitals than our DFT code's, gave the d states 1 to 9 points more of the valence edge, in one made the lowest empty state another band's, and moved the d states' centre up by up to 0.4 eV and the anion's p down by up to 0.6 in the five where those were compared, while another choice of orbitals often changes a share by 10 to 60% of itself."}, "notes": ["Our DFT code projects the states on free atoms' orbitals, made orthogonal by Löwdin's method, and our own script averages over energy, so counts and shares are approximate.", "A shell's centre is the mean energy of the middle 80% of its filled states, over all its element's atoms, and its marks are the means around their 10% and 90% points. Its count includes its share of the bonds, so a formally empty shell has one too.", "What a shell has below the lowest energy that is counted, as in the 2s bands of N, O and F, is left out, so its count can be short.", "Energies are from the valence-band top, and states are counted down to −12 eV, or −17 for Ga 4s. A shell may have gaps between its marks, so its centre is a mean and needn't be a level. Weight in a distant band can pull a mark far out, and the centre too.", "The U lowers the filled states of the shell that it acts on and raises the empty ones, so these figures depend on its size.", "The shares of the highest filled and the lowest empty state are means over any states that are degenerate with them. Those within 0.3 eV can differ, since a flatter band nearby can outweigh that state.", "The rest of the states lies in shells that aren't named, such as most elements' outer s, or in no orbital, as between the atoms. Most metals' empty p shells aren't projected on, so their neighbours' counts and shares take in part of that weight.", "The empty d shell of Ca is projected on for the shares, and not for the counts.", "The d shell of Ca is wide enough to take in part of the neighbours' states, so its weight in the filled states can be too high.", "The remaining notes are on the crystal's structure and ground state.", "In our tests on ten oxides and oxychlorides of divalent Cu, the gap in r²SCAN with a U missed measured ones by 0.4 eV on average, and was from 1.0 too narrow to 0.4 too wide.", "r²SCAN+U can choose the wrong magnetic order, or give one to a crystal that really has none."], "caution": "The crystal's structure or ground state is in some doubt; see the notes after the results.", "structure": {"origin_choice": 2, "cell": {"a": 7.462}, "sites": [["Ca", "2a", 0.25, 0.25, 0.25], ["Cu", "6d", 0.25, 0.75, 0.75], ["Ga", "4b", 0, 0, 0], ["Nb", "4c", 0.5, 0.5, 0.5], ["O", "24h", 0.0538, 0.5728, 0.7495]], "relaxed_in": "r²SCAN+U (U = 3 eV on Cu)", "starting_structure": "a calculated one from the Materials Project"}, "values": {"filled_shells": {"Cu 3d": {"electrons_per_atom": 9.2, "centre_eV": -3.29, "lower_mark_eV": -5.3, "upper_mark_eV": -1.4}, "Ga 4s": {"electrons_per_atom": 0.5, "centre_eV": -6.32, "lower_mark_eV": -6.9, "upper_mark_eV": -3.5}, "Ga 4p": {"electrons_per_atom": 0.7, "centre_eV": -4.35, "lower_mark_eV": -5.7, "upper_mark_eV": -2.0}, "Nb 4d": {"electrons_per_atom": 2.5, "centre_eV": -4.07, "lower_mark_eV": -5.9, "upper_mark_eV": -1.7}, "O 2p": {"electrons_per_atom": 5.0, "centre_eV": -2.71, "lower_mark_eV": -5.5, "upper_mark_eV": -0.8}}, "shares_within_0.3_eV_of_the_valence_band_top_percent": {"O 2p": 75, "Cu 3d": 18, "Nb 4d": 3, "the rest": 3}, "shares_within_0.3_eV_of_the_conduction_band_bottom_percent": {"Cu 3d": 57, "O 2p": 25, "Nb 4d": 13, "the rest": 4}, "shares_of_the_highest_filled_state_percent": {"O 2p": 78, "Cu 3d": 18, "Nb 4d": 1, "Ga 4p": 1, "the rest": 3}, "shares_of_the_lowest_empty_state_percent": {"Cu 3d": 57, "O 2p": 21, "Nb 4d": 17, "the rest": 4}}, "ground_state": {"method": "r²SCAN+U", "program": "our DFT code", "energy_above_hull_meV_per_atom": 39, "magnetic_order": "antiferromagnetic"}, "notes_on_the_results": {"notes": ["The remaining notes are on the crystal's structure and ground state.", "Learned potentials relaxed some other structures of this formula and put them higher, and DFT didn't calculate them, so one may still be lower.", "The electrons with a U may settle in several states, and this is the lowest that a search found in this cell."]}, "run_times": {"this_property": ["Our DFT code, r²SCAN+U single point with density of states, 2 runs (40 atoms, 4×4×4 k-mesh, 8×8×8 k-mesh for the density of states, spin-polarised): 2.3 to 4.2 min each on 16 vCPUs.", "Of these, the runs added for the analysis of the shells (methods run: r²SCAN+U) used 37 vCPU-minutes.", "Of these, the runs added for the analysis of the band edges (methods run: r²SCAN+U) used 67 vCPU-minutes.", "A calculation may also rest on runs that weren't added for it."]}}